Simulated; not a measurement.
{"material": "Hf0.5Zr0.5O2 with Al on 6.25% of the cation sites and Ta on 6.25% of the cation sites, stress-free", "wanted": "its permittivity, stiffness and piezoelectric constants", "series": ["Hf0.5Zr0.5O2 with 2 Al on cation sites and 2 X on cation sites, in a cell of 32 formula units, stress-free: the element X changes", "Hf0.5Zr0.5O2 with n Al on cation sites and n Ta on cation sites, in a cell of 32 formula units, stress-free: the number n changes", "Fluorite oxides with 2 Al on cation sites and 2 Ta on cation sites, in a cell of 32 formula units, stress-free: the host changes", "Hf0.5Zr0.5O2 with 2 X on cation sites and 2 Ta on cation sites, in a cell of 32 formula units, stress-free: the element X changes"], "method": "Plane-wave PAW DFT in our DFT code, at 0 K, in a neutral periodic cell of 32 formula units, Hf14Zr14Al2Ta2O64, with a smooth cutoff centred at 570 eV (510 in HSE06). Structures were searched with the learned potential PET-MAD, and relaxed on the forces of r²SCAN+rVV10. The cations are in one fixed quasi-random arrangement. The search for the tetragonal phase leans against forms in which Hf and Zr lose their eighth bond, so such a form can lie lower. The cell's edges are relaxed and its angles held, but for the monoclinic one. Values in r²SCAN, PBEsol, LDA and HSE06 are each relaxed again in that functional, on its own lattice. Gaps are between the last filled and the first empty level on four k-points that include Γ, after a search for lower electronic states. Optical permittivities and Born charges are by perturbation theory, on k-points that our DFT code refines. The ions' harmonic response, the stiffness and the Berry phases are by finite differences on the k-point (¼, ¼, ¼), and in HSE06 on those four points.", "definitions": "Permittivities are relative and at fixed strain, stiffnesses are at fixed field, and piezoelectric constants are the proper ones. All are those of one domain, with no part from moving walls, hopping defects or a change of phase. Axes 1, 2 and 3 are x, y and z, which lie along or near each cell's a, b and c. In the polar phase a is the long axis, and c points along the polarisation as counted from the fluorite structure. The tetragonal phase has a cell like the fluorite's, and its fourfold axis is that of its largest shift, which is usually a. d33f is along c, with the plane across it clamped. A mean is a third of the trace. The effective polar frequency is that at which one vibration with all the Born charges' strength would give the ions' part of the permittivity. The shifts are means along axis 3, for a field or a strain along it, and linearity is tested only there. Coordinations are Hoppe's effective ones.", "known_errors": ["Mean errors of r²SCAN+rVV10 against measurements at room temperature, with marks that were set beforehand: monoclinic and polar fluorites' static permittivity, 17% on 4 values (mark 25%); bulk yttria-stabilised zirconia's static permittivity, 21% on 4 values (mark 20%) and 44% on 1 change with doping, which misses; doped tetragonal and cubic films' static permittivity, 41% on 6 values (mark 25%), which misses; yttria-stabilised zirconia's optical permittivity, 9% on 1 value (mark 10%).", "For HfO2 and its alloys alone, the sizes were off by these amounts: static permittivity −31 to +145% (8 values).", "For ZrO2 and its alloys alone, the sizes were off by these amounts: static permittivity −11 to +27% (6 values); optical permittivity +9% (1 value).", "Laboratories differ by up to about half on these permittivities. Stiffnesses, piezoelectric constants, strained films and uncompensated vacancies weren't checked against measurements.", "Against denser k-meshes, in one or two doped cells, the semilocal permittivities, stiffnesses and e33 moved by 0.2% at most, and the shears' e by under 2%, but the one k-point splits tetragonal HfO2's two equal principal values by up to 6%.", "In 16 polar cells VASP, along our DFT code's patterns of shifts, differed on average by 2.9% in the ions' part of ε33, 3.7% in e33 and 0.6% in C33.", "In 3 doped hafnias, the standard deviation between two or three quasi-random arrangements was 0 to 2% in the monoclinic phase's mean static permittivity, 1 to 5% in the polar one's, 18 to 39% in the tetragonal one's and 7 to 43% in e33.", "In 5 doped zirconias, the standard deviation between two or three quasi-random arrangements was 0 to 1% in the monoclinic phase's mean static permittivity, 1 to 10% in the polar one's, 2 to 7% in the tetragonal one's and 3 to 32% in e33."], "doubts": ["Some of these results are doubtful; see the notes after them."], "phases": {"polar orthorhombic (Pca2₁)": {"mean_static_permittivity": {"r²SCAN+rVV10": 23.6, "r²SCAN": 24.8, "PBEsol": 24.8, "LDA": 23.2, "HSE06": 24.1}, "static_permittivity_11_22_33": {"r²SCAN+rVV10": [19.7, 25.6, 25.6], "r²SCAN": [20.1, 27.2, 27.0], "PBEsol": [20.9, 27.3, 26.3], "LDA": [19.8, 25.4, 24.4], "HSE06": [19.6, 26.3, 26.3]}, "mean_optical_permittivity": {"r²SCAN+rVV10": 4.86, "r²SCAN": 4.84, "PBEsol": 5.3, "LDA": 5.3, "HSE06": 4.52}, "e33_C_per_m2": {"r²SCAN+rVV10": -1.7, "r²SCAN": -1.69, "PBEsol": -1.6, "LDA": -1.71, "HSE06": -1.73}, "e31_C_per_m2": {"r²SCAN+rVV10": -2.4, "r²SCAN": -2.86, "PBEsol": -2.24, "LDA": -1.78, "HSE06": -3.01}, "e32_C_per_m2": {"r²SCAN+rVV10": -1.83, "r²SCAN": -1.87, "PBEsol": -1.73, "LDA": -1.66, "HSE06": -1.83}, "e15_C_per_m2": {"r²SCAN+rVV10": -0.4, "r²SCAN": -0.52, "PBEsol": -0.39, "LDA": -0.28, "HSE06": -0.57}, "e24_C_per_m2": {"r²SCAN+rVV10": 0.74, "r²SCAN": 0.75, "PBEsol": 0.79, "LDA": 0.8, "HSE06": 0.65}, "d33_pm_per_V": {"r²SCAN+rVV10": -2.3, "r²SCAN": -2.1, "PBEsol": -2.2, "LDA": -2.8, "HSE06": -2.3}, "d31_pm_per_V": {"r²SCAN+rVV10": -5.7, "r²SCAN": -8.5, "PBEsol": -5.3, "LDA": -3.0, "HSE06": -9.7}, "d32_pm_per_V": {"r²SCAN+rVV10": -2.1, "r²SCAN": -1.8, "PBEsol": -2.1, "LDA": -2.1, "HSE06": -1.3}, "d15_pm_per_V": {"r²SCAN+rVV10": -5.0, "r²SCAN": -7.5, "PBEsol": -5.1, "LDA": -3.2, "HSE06": -8.8}, "d24_pm_per_V": {"r²SCAN+rVV10": 8.7, "r²SCAN": 8.9, "PBEsol": 9.9, "LDA": 9.4, "HSE06": 7.5}, "d33f_pm_per_V": {"r²SCAN+rVV10": -4.35, "r²SCAN": -4.38, "PBEsol": -4.27, "LDA": -4.39, "HSE06": -4.43}, "C11_C22_C33_GPa": {"r²SCAN+rVV10": [337, 392, 391], "r²SCAN": [298, 389, 390], "PBEsol": [330, 377, 376], "LDA": [379, 397, 390], "HSE06": [284, 397, 396]}, "C23_C13_C12_GPa": {"r²SCAN+rVV10": [130, 96, 127], "r²SCAN": [128, 81, 113], "PBEsol": [127, 98, 127], "LDA": [135, 117, 150], "HSE06": [128, 73, 108]}, "C44_C55_C66_GPa": {"r²SCAN+rVV10": [87, 80, 120], "r²SCAN": [85, 70, 113], "PBEsol": [81, 76, 114], "LDA": [86, 87, 124], "HSE06": [88, 66, 112]}, "Hill_bulk_and_shear_moduli_GPa": {"r²SCAN+rVV10": [202, 106], "r²SCAN": [188, 101], "PBEsol": [198, 101], "LDA": [219, 108], "HSE06": [184, 100]}, "gap_eV": {"r²SCAN+rVV10": 4.22, "r²SCAN": 4.23, "PBEsol": 3.72, "LDA": 3.71, "HSE06": 5.42}, "lattice_constants_A": {"r²SCAN+rVV10": [5.252, 4.998, 5.038], "r²SCAN": [5.274, 5.01, 5.052], "PBEsol": [5.243, 4.996, 5.032], "LDA": [5.193, 4.958, 4.99], "HSE06": [5.267, 5.004, 5.047]}, "what_explains_them_in_r²SCAN+rVV10": {"volume_per_cation_site_A3": 33.07, "density_g_per_cm3": 8.185, "by_element": {"Al": {"coordination": 5.7, "bond_A": 1.963, "bader_charge_e": 2.6, "mean_born_charge_e": 3.44, "shift_against_O_pm_per_MV_per_cm": 0.5, "shift_against_O_pm_per_percent_of_strain": -0.6}, "Hf": {"coordination": 6.6, "bond_A": 2.123, "bader_charge_e": 2.73, "mean_born_charge_e": 5.23, "shift_against_O_pm_per_MV_per_cm": 0.85, "shift_against_O_pm_per_percent_of_strain": -1.16}, "Zr": {"coordination": 6.6, "bond_A": 2.139, "bader_charge_e": 2.69, "mean_born_charge_e": 5.31, "shift_against_O_pm_per_MV_per_cm": 0.89, "shift_against_O_pm_per_percent_of_strain": -1.3}, "Ta": {"coordination": 6.5, "bond_A": 2.035, "bader_charge_e": 3.04, "mean_born_charge_e": 6.18, "shift_against_O_pm_per_MV_per_cm": 0.68, "shift_against_O_pm_per_percent_of_strain": -0.79}, "O": {"coordination": 3.3, "bond_A": 2.111, "bader_charge_e": -1.36, "mean_born_charge_e": -2.61}}, "largest_shear_stress_that_the_held_shape_leaves_GPa": 1.6, "anions'_mean_polar_shift_A": 0.257, "effective_polar_frequency_per_cm": 305, "ions'_part_of_the_permittivity_33": {"linear": 20.8, "between fields of ±1 MV/cm": 20.8}, "with_the_ions_clamped": {"e33_C_per_m2": 0.6, "C33_GPa": 450}, "ions'_part_of_e33_C_per_m2": {"linear": -2.29, "between strains of ±0.5%": -2.3}}}, "tetragonal (P4₂/nmc)": {"mean_static_permittivity": {"r²SCAN+rVV10": 33.0, "r²SCAN": 25.9, "PBEsol": 27.1, "LDA": 39.3, "HSE06": 23.0}, "static_permittivity's_principal_values": {"r²SCAN+rVV10": [17.1, 37.6, 44.2], "r²SCAN": [16.9, 28.8, 32.0], "PBEsol": [17.8, 30.1, 33.4], "LDA": [19.4, 45.9, 52.6], "HSE06": [16.6, 25.3, 26.9]}, "mean_optical_permittivity": {"r²SCAN+rVV10": 4.81, "r²SCAN": 4.75, "PBEsol": 5.19, "LDA": 5.3, "HSE06": 4.44}, "Hill_bulk_and_shear_moduli_GPa": {"r²SCAN+rVV10": [118, 39]}, "gap_eV": {"r²SCAN+rVV10": 4.29, "r²SCAN": 4.39, "PBEsol": 3.85, "LDA": 3.63, "HSE06": 5.57}, "lattice_constants_A": {"r²SCAN+rVV10": [5.229, 5.06, 5.042], "r²SCAN": [5.261, 5.089, 5.057], "PBEsol": [5.227, 5.075, 5.043], "LDA": [5.134, 4.999, 5.005], "HSE06": [5.253, 5.091, 5.056]}, "share_of_Hf_and_Zr_with_eight_bonds_of_those_that_vacancies_allow": {"r²SCAN+rVV10": 0.54, "r²SCAN": 0.25, "PBEsol": 0.29, "LDA": 0.64, "HSE06": 0.21}, "what_explains_them_in_r²SCAN+rVV10": {"volume_per_cation_site_A3": 33.35, "density_g_per_cm3": 8.115, "by_element": {"Al": {"coordination": 4.0, "bond_A": 1.805, "bader_charge_e": 2.59, "mean_born_charge_e": 3.25, "shift_against_O_pm_per_MV_per_cm": 1.0}, "Hf": {"coordination": 6.4, "bond_A": 2.125, "bader_charge_e": 2.74, "mean_born_charge_e": 5.23, "shift_against_O_pm_per_MV_per_cm": 1.49}, "Zr": {"coordination": 6.1, "bond_A": 2.122, "bader_charge_e": 2.69, "mean_born_charge_e": 5.31, "shift_against_O_pm_per_MV_per_cm": 1.39}, "Ta": {"coordination": 5.9, "bond_A": 2.006, "bader_charge_e": 3.03, "mean_born_charge_e": 6.15, "shift_against_O_pm_per_MV_per_cm": 1.06}, "O": {"coordination": 3.0, "bond_A": 2.09, "bader_charge_e": -1.36, "mean_born_charge_e": -2.6}}, "largest_shear_stress_that_the_held_shape_leaves_GPa": 0.8, "anions'_mean_tetragonal_shift_along_a_b_c_A": [0.34, 0.02, 0.03], "effective_polar_frequency_per_cm": 246, "ions'_part_of_the_permittivity_33": {"linear": 32.7, "between fields of ±1 MV/cm": 33.2}}}, "monoclinic (P2₁/c)": {"mean_static_permittivity": {"r²SCAN+rVV10": 18.9, "r²SCAN": 19.3, "PBEsol": 19.8, "LDA": 18.9, "HSE06": 18.6}, "static_permittivity's_principal_values": {"r²SCAN+rVV10": [15.7, 19.8, 21.3], "r²SCAN": [16.1, 20.0, 21.8], "PBEsol": [16.4, 20.6, 22.4], "LDA": [15.6, 19.7, 21.3], "HSE06": [15.8, 19.2, 20.8]}, "mean_optical_permittivity": {"r²SCAN+rVV10": 4.71, "r²SCAN": 4.68, "PBEsol": 5.11, "LDA": 5.12, "HSE06": 4.38}, "Hill_bulk_and_shear_moduli_GPa": {"r²SCAN+rVV10": [199, 92]}, "gap_eV": {"r²SCAN+rVV10": 4.04, "r²SCAN": 4.08, "PBEsol": 3.52, "LDA": 3.49, "HSE06": 5.24}, "lattice_constants_A": {"r²SCAN+rVV10": [5.289, 5.086, 5.142], "r²SCAN": [5.317, 5.105, 5.142], "PBEsol": [5.282, 5.084, 5.14], "LDA": [5.227, 5.04, 5.109], "HSE06": [5.311, 5.106, 5.131]}, "what_explains_them_in_r²SCAN+rVV10": {"angles_deg": [90.0, 90.0, 98.9], "volume_per_cation_site_A3": 34.17, "density_g_per_cm3": 7.921, "by_element": {"Al": {"coordination": 5.4, "bond_A": 1.947, "bader_charge_e": 2.6, "mean_born_charge_e": 3.5, "shift_against_O_pm_per_MV_per_cm": 0.83}, "Hf": {"coordination": 6.7, "bond_A": 2.123, "bader_charge_e": 2.72, "mean_born_charge_e": 5.16, "shift_against_O_pm_per_MV_per_cm": 0.53}, "Zr": {"coordination": 6.6, "bond_A": 2.129, "bader_charge_e": 2.68, "mean_born_charge_e": 5.24, "shift_against_O_pm_per_MV_per_cm": 0.55}, "Ta": {"coordination": 6.6, "bond_A": 2.038, "bader_charge_e": 3.04, "mean_born_charge_e": 6.27, "shift_against_O_pm_per_MV_per_cm": 0.52}, "O": {"coordination": 3.3, "bond_A": 2.11, "bader_charge_e": -1.36, "mean_born_charge_e": -2.58}}, "largest_shear_stress_that_the_held_shape_leaves_GPa": 1.1, "effective_polar_frequency_per_cm": 345, "ions'_part_of_the_permittivity_33": {"linear": 14.9, "between fields of ±1 MV/cm": 15.0}}}}, "changes": {"from": "Hf0.5Zr0.5O2, stress-free", "the polar phase's mean static permittivity": {"r²SCAN+rVV10": 0.7, "r²SCAN": 1.2, "PBEsol": 0.6, "LDA": 0.5, "HSE06": 1.4, "methods_agree_on_the_sign": "yes"}, "the polar phase's e33, in C/m²": {"r²SCAN+rVV10": -0.18, "r²SCAN": -0.32, "PBEsol": -0.16, "LDA": -0.1, "HSE06": -0.38, "methods_agree_on_the_sign": "yes"}, "the polar phase's d33 with its plane clamped, in pm/V": {"r²SCAN+rVV10": -0.47, "r²SCAN": -0.9, "PBEsol": -0.45, "LDA": -0.23, "HSE06": -1.11, "methods_agree_on_the_sign": "yes"}, "the tetragonal phase's mean static permittivity": {"r²SCAN+rVV10": -27.2, "r²SCAN": -51.4, "PBEsol": -36.3, "LDA": -6.9, "HSE06": -39.9, "methods_agree_on_the_sign": "yes"}, "the monoclinic phase's mean static permittivity": {"r²SCAN+rVV10": 0.4, "r²SCAN": 0.5, "PBEsol": 0.4, "LDA": 0.4, "HSE06": 0.5, "methods_agree_on_the_sign": "yes"}}, "r²SCAN+rVV10_structure_of_the_polar_phase": {"cell_A": [[10.504, 0.0, 0.0], [0.0, 9.997, 0.0], [0.0, 0.0, 10.076]], "fractional_positions": {"Al": "0.9693 0.0025 0.9846; 0.4657 0.5056 0.4866", "Hf": "0.9821 0.9878 0.5045; 0.0172 0.7646 0.2488; 0.9902 0.4924 0.4985; 0.0175 0.2544 0.7475; 0.7311 0.7513 0.5005; 0.7367 0.2596 0.5017; 0.5140 0.7485 0.7427; 0.5167 0.7572 0.2502; 0.4832 0.4898 0.0049; 0.5168 0.2641 0.7493; 0.2686 0.9896 0.2475; 0.2359 0.7597 0.0018; 0.2324 0.7590 0.5019; 0.2305 0.2490 0.9976", "Zr": "0.0158 0.7639 0.7585; 0.9878 0.4893 0.0007; 0.0169 0.2490 0.2445; 0.7623 0.9911 0.7518; 0.7701 0.9919 0.2476; 0.7392 0.7588 0.0016; 0.7682 0.4938 0.2542; 0.7324 0.2567 0.0069; 0.4903 0.9933 0.9965; 0.4863 0.9900 0.5040; 0.2651 0.9894 0.7559; 0.2703 0.4919 0.7465; 0.2631 0.4928 0.2510; 0.2383 0.2567 0.4984", "Ta": "0.7705 0.4890 0.7514; 0.5154 0.2671 0.2619", "O": "0.8644 0.8605 0.8767; 0.8815 0.8517 0.6259; 0.8647 0.8532 0.3750; 0.8971 0.8665 0.1202; 0.9310 0.5876 0.8188; 0.8158 0.5846 0.5778; 0.9343 0.5932 0.3240; 0.8186 0.5896 0.0731; 0.8594 0.3576 0.8709; 0.8938 0.3597 0.6259; 0.8638 0.3576 0.3769; 0.8849 0.3545 0.1241; 0.9318 0.0913 0.8229; 0.8165 0.0913 0.5742; 0.9304 0.0912 0.3285; 0.8211 0.0898 0.0667; 0.6138 0.8816 0.8711; 0.6329 0.8856 0.6229; 0.6159 0.8966 0.3731; 0.6409 0.8923 0.1229; 0.6883 0.6486 0.8132; 0.5637 0.6431 0.5647; 0.6848 0.6615 0.3197; 0.5698 0.6561 0.0716; 0.6184 0.3993 0.8810; 0.6584 0.3797 0.6443; 0.6003 0.3952 0.3933; 0.6303 0.3926 0.1379; 0.6755 0.1529 0.8345; 0.5707 0.1567 0.5750; 0.6810 0.1706 0.3164; 0.5648 0.1612 0.0865; 0.3653 0.8535 0.8751; 0.3831 0.8523 0.6256; 0.3664 0.8593 0.3744; 0.3947 0.8568 0.1234; 0.4341 0.5892 0.8268; 0.3197 0.5907 0.5648; 0.4332 0.5911 0.3224; 0.3174 0.5877 0.0722; 0.3663 0.3523 0.8764; 0.4017 0.3692 0.6194; 0.3677 0.3584 0.3739; 0.3900 0.3481 0.1310; 0.4345 0.0908 0.8180; 0.3185 0.0895 0.5715; 0.4376 0.1044 0.3215; 0.3183 0.0853 0.0666; 0.1070 0.9007 0.8927; 0.1320 0.8943 0.6320; 0.1148 0.8967 0.3810; 0.1520 0.8763 0.1402; 0.1836 0.6618 0.8210; 0.0679 0.6593 0.5746; 0.1816 0.6583 0.3265; 0.0686 0.6541 0.0732; 0.1138 0.3915 0.8720; 0.1411 0.3916 0.6219; 0.1142 0.3910 0.3719; 0.1371 0.3850 0.1216; 0.1853 0.1616 0.8160; 0.0676 0.1572 0.5697; 0.1863 0.1581 0.3173; 0.0649 0.1413 0.0650"}}, "notes_on_the_results": {"doubts": ["In every method the tetragonal cell has distorted with the cell's own period, and only 21 to 64% of the Hf and Zr that could have eight bonds keep them. That can halve its permittivity.", "The methods disagree widely on the tetragonal phase's mean static permittivity: from 23.0 to 39.3."]}, "run_times": ["one phase's search with PET-MAD, and its r²SCAN+rVV10 relaxations in our DFT code, 6 runs (96 atoms): 214 to 753 s each on 8 vCPUs (AMD EPYC).", "r²SCAN+rVV10 relaxations and responses to fields and strains, for 3 phases, in our DFT code (96 atoms): 3,851 s on 16 vCPUs (AMD EPYC).", "the phases relaxed again in r²SCAN, in our DFT code, with steps from PET-MAD (96 atoms): 246 s on 8 vCPUs (AMD EPYC).", "r²SCAN relaxations and responses to fields and strains, for 3 phases, in our DFT code (96 atoms): 2,293 s on 16 vCPUs (AMD EPYC).", "the phases relaxed again in PBEsol, in our DFT code, with steps from PET-MAD (96 atoms): 176 s on 8 vCPUs (AMD EPYC).", "PBEsol relaxations and responses to fields and strains, for 3 phases, in our DFT code (96 atoms): 1,644 s on 16 vCPUs (AMD EPYC).", "the phases relaxed again in LDA, in our DFT code, with steps from PET-MAD (96 atoms): 327 s on 8 vCPUs (AMD EPYC).", "LDA relaxations and responses to fields and strains, for 3 phases, in our DFT code (96 atoms): 1,405 s on 16 vCPUs (AMD EPYC).", "HSE06 relaxations and responses to fields and strains, for 3 phases, in our DFT code (96 atoms): 447 s on one H200."]}